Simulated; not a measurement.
{"material": "amorphous SiO₂/largely crystalline HfO₂ with an oxide layer of 50% U and 50% Zr", "family": "dipole layers between amorphous silica and largely crystalline hafnia", "design": {"dopant": "U", "codopant": "Zr", "share": 50}, "added_cations_1e14_per_cm2": {"U": 3.63, "Zr": 3.63}, "method": "Learned potentials made this structure. NEP89 quenched the two films, and PET-MAD relaxed them, and then, with every mass set to 25 u, melted the middle of the stack at 5000 K, held it at 3200 K for 4.5 ps, cooled it to 1400 K in 9 ps and then to 100 K, and relaxed it. r²SCAN at 500 eV (PAW, Γ point, dipole correction) then relaxed it for up to 12 steps, towards 0.12 eV/Å. Atoms tagged 0 stayed where the potentials put them, and those tagged 2 moved as one body. The undoped stacks' and crystalline oxides' values were calculated beforehand in the DFT code, with the same PAW files. A threshold shift is the vacuum step of a blank, which is the same stack with a layer of HfO₂, less this stack's.", "check_against_measurements": "This method missed its check: for six elements, differences between mean shifts were 0.32 V off, where 0.25 was allowed and predicting no change gives 0.44. That supports a large change's direction, and not its size. The other quantities are unchecked. No measured shift was compared for U. No measured shift was compared for Zr.", "limits": "There is no silicon channel, gate metal or fixed charge, and the layer was put at the interface by hand. The potentials have no explicit long-range electrostatics. PET-MAD's energies favour large dipoles more than r²SCAN's do, so it probably exaggerates differences between layers. The slab's free faces can set its gap. The melt's height is fixed by an assumed volume for each oxide, which the added thickness mostly repeats.", "note": "This is one small glass. Its step scatters from glass to glass by 0.6 to 1.2 V, depending on the layer, so only the mean of many is a prediction. A state's shares are as the DFT code divides it among the atoms, and another division would give other shares.", "zero_of_the_shifts": "The blank only adds HfO₂ to HfO₂, which should shift nothing, yet its vacuum step lies 0.26 ± 0.05 V from that of the stack with no layer, for an unknown cause. So the zero of these shifts is unsure by about that much, and those from the blank were mostly more negative than the measured ones. This layer's mean shift is negative from the blank and positive from the stack with no layer, so the calculation doesn't show which way it moves a threshold.", "threshold_shift_of_all_cells_V": {"mean": -0.184, "standard_error": 0.067, "cells": 123, "mean_from_the_stack_with_no_layer": 0.084}, "r2SCAN": {"vacuum_step_hafnia_less_silica_eV": -1.811, "slab_gap_eV": 0.973, "highest_filled_state_shares": {"O": 0.94, "Si": 0.0, "Hf": 0.05, "Zr": 0.0, "U": 0.01}, "lowest_empty_state_shares": {"O": 0.09, "Si": 0.0, "Hf": 0.0, "Zr": 0.0, "U": 0.91}, "threshold_shift_V": 0.516, "largest_force_left_eV_per_angstrom": 0.565, "dopants": {"U": {"effective_coordination_number": 4.91, "oxygen_bond_angstrom": 2.034, "share_of_its_oxygens_on_Si": 0.26, "share_of_its_oxygens_on_Hf": 0.42}, "Zr": {"effective_coordination_number": 4.86, "oxygen_bond_angstrom": 2.053, "share_of_its_oxygens_on_Si": 0.55, "share_of_its_oxygens_on_Hf": 0.2}}, "Si_O_Si_bridges": 41, "oxygens_on_one_Si": 14, "O_O_bonds": 0}, "structure_from_the_learned_potentials": {"cell_angstrom": [10.5, 10.5, 30.0], "elements": "O O Si O O O O Si O O O Si O O O Si O Si Si O O O O O O O Si O Si Si O O O Si O O Si O Si O Si O O O O Si O O Si O Si O O O O Si O O Si O O Si Si O O Si Si O Si Si O O O O Hf O O O O O O O O O Hf Hf O Hf Hf O O Hf O Hf O O O Hf O Hf Hf O O O O O O Hf Hf O O O Hf Hf O O Hf O Hf O O Hf O O O Hf O O O O Hf Hf O Hf O O O Hf O O O O Hf Hf Zr O O O O O O U O O O O Zr O O O O U U O U O O O Zr O Zr O", "tags": "1000100110000110010010110010011010101111100110011111001110000100111100112212111222122212111221121121212122212211121212112222122111122211211121211111111111111111111111111111", "positions_angstrom": [[6.314, 9.139, 9.916], [10.329, 9.98, 5.484], [3.38, 1.358, 6.187], [6.757, 5.049, 8.381], [0.914, 9.373, 9.84], [6.169, 8.656, 5.684], [4.841, 9.188, 7.866], [2.157, 9.435, 10.858], [2.941, 6.114, 13.043], [3.032, 5.545, 5.258], [8.821, 7.913, 5.56], [7.364, 7.682, 6.227], [7.902, 3.769, 6.412], [7.882, 7.179, 10.313], [2.986, 2.201, 10.317], [0.332, 0.782, 6.302], [10.494, 8.426, 7.592], [4.135, 2.11, 9.187], [10.331, 9.633, 8.681], [9.469, 2.91, 8.408], [9.05, 4.926, 10.079], [4.723, 3.605, 9.008], [4.545, 5.883, 10.227], [5.214, 0.935, 9.525], [10.488, 4.592, 6.704], [1.016, 7.548, 5.293], [10.065, 3.776, 9.66], [3.54, 8.05, 5.921], [9.413, 3.357, 6.847], [3.187, 8.883, 15.866], [0.556, 7.413, 13.766], [0.295, 0.471, 7.906], [10.391, 2.87, 10.944], [10.304, 8.426, 5.962], [4.522, 2.143, 15.125], [1.853, 0.997, 5.866], [7.237, 0.468, 14.552], [2.127, 8.168, 11.816], [2.705, 1.682, 11.83], [5.069, 6.21, 15.354], [0.338, 3.383, 12.436], [9.912, 2.078, 5.98], [6.963, 6.157, 5.923], [6.586, 4.784, 10.892], [0.904, 4.562, 9.169], [3.625, 4.202, 6.025], [1.872, 6.428, 7.424], [7.083, 9.498, 14.012], [7.632, 8.417, 9.329], [3.597, 9.466, 10.116], [5.596, 4.863, 9.552], [2.745, 8.101, 17.175], [3.558, 1.579, 7.794], [3.666, 2.724, 5.335], [1.8, 2.716, 12.668], [4.971, 9.822, 9.356], [1.978, 0.257, 11.772], [4.324, 0.111, 5.72], [2.386, 6.914, 5.94], [5.187, 4.408, 6.392], [7.48, 7.823, 7.826], [7.972, 5.705, 10.955], [4.714, 9.126, 6.265], [2.556, 3.998, 7.248], [2.833, 8.355, 14.403], [2.087, 7.469, 13.27], [5.084, 2.307, 13.58], [7.973, 6.863, 15.047], [6.7, 4.818, 6.769], [1.29, 4.928, 7.66], [0.357, 4.95, 12.686], [8.837, 9.525, 9.298], [6.423, 5.651, 24.677], [1.173, 8.405, 22.916], [2.824, 3.424, 19.35], [1.164, 5.678, 22.725], [2.876, 4.489, 21.094], [2.882, 1.817, 20.622], [6.408, 9.977, 21.013], [4.676, 8.407, 22.905], [4.675, 0.432, 22.72], [6.423, 0.401, 24.672], [2.685, 10.446, 16.087], [2.92, 5.653, 24.671], [9.925, 9.525, 23.214], [8.171, 1.688, 24.31], [2.88, 6.99, 20.762], [8.172, 6.937, 24.307], [1.196, 0.667, 20.587], [5.668, 7.224, 13.0], [9.912, 4.495, 21.115], [4.673, 1.69, 24.303], [4.671, 3.156, 22.914], [4.604, 0.547, 20.621], [6.472, 4.616, 21.007], [9.922, 8.09, 24.741], [9.926, 7.038, 21.105], [8.285, 0.568, 20.598], [6.42, 8.092, 24.729], [4.684, 6.009, 20.585], [4.672, 6.942, 24.298], [8.068, 9.921, 18.997], [6.42, 2.842, 24.738], [4.792, 9.206, 15.818], [1.168, 3.153, 22.914], [9.92, 5.648, 24.677], [8.178, 8.402, 22.916], [9.966, 8.822, 18.76], [9.918, 4.272, 23.207], [9.919, 2.84, 24.734], [6.475, 7.162, 20.734], [8.458, 4.846, 19.077], [8.269, 6.089, 20.708], [2.919, 4.273, 23.207], [9.967, 9.788, 20.808], [2.926, 8.092, 24.728], [2.81, 8.364, 19.194], [9.926, 0.4, 24.686], [9.866, 3.272, 19.457], [9.674, 4.936, 15.579], [2.92, 2.841, 24.734], [2.926, 9.524, 23.203], [8.178, 0.426, 22.729], [4.674, 5.677, 22.721], [9.776, 7.359, 17.074], [1.171, 1.688, 24.306], [2.927, 0.4, 24.671], [7.014, 3.927, 15.36], [1.458, 9.983, 18.955], [5.468, 2.153, 20.078], [6.502, 3.626, 19.184], [6.422, 4.273, 23.208], [8.169, 3.149, 22.914], [1.169, 6.939, 24.305], [0.964, 2.037, 18.861], [6.587, 5.276, 17.588], [8.17, 5.676, 22.725], [1.07, 5.994, 20.637], [4.538, 4.561, 19.155], [2.942, 9.73, 21.006], [1.168, 0.43, 22.725], [3.513, 4.338, 16.661], [6.429, 9.525, 23.203], [6.474, 8.511, 19.117], [1.153, 0.798, 17.161], [9.683, 2.875, 13.484], [8.325, 7.442, 19.086], [3.288, 1.746, 17.855], [10.018, 1.794, 20.896], [7.99, 2.303, 19.627], [9.129, 2.959, 17.402], [5.203, 4.324, 15.952], [0.635, 2.161, 15.824], [0.999, 7.463, 19.157], [4.86, 10.078, 18.764], [6.503, 0.545, 16.061], [9.654, 6.082, 13.875], [4.672, 7.481, 19.105], [5.747, 2.685, 17.454], [8.715, 0.924, 14.967], [6.547, 1.601, 13.593], [8.232, 6.29, 17.126], [9.257, 2.87, 15.474], [5.03, 3.914, 13.342], [4.767, 0.881, 16.904], [1.128, 4.543, 19.143], [8.266, 5.847, 12.501], [4.144, 1.517, 12.55], [4.716, 5.732, 12.31], [6.803, 7.919, 17.136], [6.203, 7.888, 14.851], [10.146, 10.089, 17.244]]}, "structure_after_r2SCAN": {"cell_angstrom": [10.5, 10.5, 30.0], "elements": "O O Si O O O O Si O O O Si O O O Si O Si Si O O O O O O O Si O Si Si O O O Si O O Si O Si O Si O O O O Si O O Si O Si O O O O Si O O Si O O Si Si O O Si Si O Si Si O O O O Hf O O O O O O O O O Hf Hf O Hf Hf O O Hf O Hf O O O Hf O Hf Hf O O O O O O Hf Hf O O O Hf Hf O O Hf O Hf O O Hf O O O Hf O O O O Hf Hf O Hf O O O Hf O O O O Hf Hf Zr O O O O O O U O O O O Zr O O O O U U O U O O O Zr O Zr O", "tags": "1000100110000110010010110010011010101111100110011111001110000100111100112212111222122212111221121121212122212211121212112222122111122211211121211111111111111111111111111111", "positions_angstrom": [[6.318, 9.098, 9.921], [10.329, 9.98, 5.484], [3.38, 1.358, 6.187], [6.757, 5.049, 8.381], [0.916, 9.336, 9.843], [6.169, 8.656, 5.684], [4.841, 9.188, 7.866], [2.152, 9.384, 10.872], [3.185, 6.102, 13.086], [3.032, 5.545, 5.258], [8.821, 7.913, 5.56], [7.364, 7.682, 6.227], [7.902, 3.769, 6.412], [7.96, 7.175, 10.289], [3.074, 2.128, 10.326], [0.332, 0.782, 6.302], [10.494, 8.426, 7.592], [4.188, 2.087, 9.163], [10.331, 9.633, 8.681], [9.469, 2.91, 8.408], [9.104, 4.899, 10.068], [4.723, 3.605, 9.008], [4.587, 5.838, 10.278], [5.26, 0.905, 9.496], [10.488, 4.592, 6.704], [1.016, 7.548, 5.293], [10.107, 3.745, 9.644], [3.54, 8.05, 5.921], [9.413, 3.357, 6.847], [3.712, 8.719, 15.737], [0.762, 7.105, 13.891], [0.295, 0.471, 7.906], [10.462, 2.796, 10.913], [10.304, 8.426, 5.962], [4.992, 1.955, 15.049], [1.853, 0.997, 5.866], [7.687, 0.344, 14.252], [2.11, 8.129, 11.859], [2.805, 1.581, 11.817], [5.78, 5.893, 14.556], [0.642, 3.511, 12.223], [9.912, 2.078, 5.98], [6.963, 6.157, 5.923], [6.671, 4.788, 10.888], [0.945, 4.525, 9.166], [3.625, 4.202, 6.025], [1.872, 6.428, 7.424], [7.759, 9.357, 13.733], [7.649, 8.417, 9.322], [3.602, 9.456, 10.142], [5.626, 4.846, 9.566], [3.394, 7.951, 17.098], [3.558, 1.579, 7.794], [3.666, 2.724, 5.335], [2.002, 2.748, 12.603], [4.978, 9.79, 9.361], [1.965, 0.224, 11.774], [4.324, 0.111, 5.72], [2.386, 6.914, 5.94], [5.187, 4.408, 6.392], [7.48, 7.823, 7.826], [8.058, 5.711, 10.936], [4.714, 9.126, 6.265], [2.556, 3.998, 7.248], [2.943, 8.359, 14.388], [2.233, 7.394, 13.288], [5.332, 2.055, 13.415], [8.394, 6.737, 14.971], [6.7, 4.818, 6.769], [1.29, 4.928, 7.66], [0.667, 5.102, 12.162], [8.834, 9.544, 9.289], [7.008, 5.503, 24.602], [1.758, 8.257, 22.841], [3.478, 3.271, 19.374], [1.75, 5.529, 22.65], [3.538, 4.364, 21.048], [3.422, 1.674, 20.643], [6.983, 9.912, 20.918], [5.262, 8.259, 22.83], [5.261, 0.284, 22.644], [7.008, 0.253, 24.597], [3.371, 10.315, 16.117], [3.506, 5.504, 24.596], [10.511, 9.377, 23.139], [8.756, 1.54, 24.234], [3.419, 6.856, 20.675], [8.757, 6.789, 24.232], [1.759, 0.513, 20.506], [5.842, 7.412, 12.575], [10.453, 4.368, 21.026], [5.258, 1.542, 24.228], [5.257, 3.007, 22.839], [5.154, 0.459, 20.542], [7.02, 4.49, 20.891], [10.508, 7.942, 24.666], [10.493, 6.894, 21.087], [8.882, 0.466, 20.538], [7.006, 7.944, 24.653], [5.256, 5.903, 20.529], [5.258, 6.794, 24.223], [8.68, 9.845, 18.918], [7.006, 2.694, 24.663], [5.304, 8.853, 15.415], [1.754, 3.005, 22.838], [10.505, 5.5, 24.602], [8.764, 8.254, 22.841], [10.536, 8.769, 18.597], [10.503, 4.124, 23.132], [10.505, 2.692, 24.659], [7.076, 7.046, 20.717], [8.988, 4.72, 18.941], [8.852, 5.944, 20.629], [3.504, 4.125, 23.132], [10.564, 9.668, 20.733], [3.511, 7.943, 24.653], [3.349, 8.224, 19.106], [10.511, 0.251, 24.61], [10.432, 3.149, 19.389], [10.036, 4.861, 15.757], [3.505, 2.693, 24.658], [3.511, 9.376, 23.128], [8.764, 0.278, 22.654], [5.259, 5.529, 22.646], [10.241, 7.497, 16.926], [1.756, 1.54, 24.23], [3.512, 0.252, 24.595], [7.665, 3.578, 15.039], [2.051, 9.871, 18.824], [5.792, 2.137, 19.834], [7.032, 3.552, 19.04], [7.008, 4.125, 23.133], [8.754, 3.0, 22.839], [1.755, 6.791, 24.23], [1.573, 1.909, 18.816], [7.123, 5.101, 17.306], [8.755, 5.528, 22.65], [1.618, 5.881, 20.566], [5.093, 4.531, 19.024], [3.543, 9.605, 20.887], [1.753, 0.282, 22.65], [4.277, 4.427, 16.29], [7.014, 9.376, 23.128], [7.068, 8.437, 19.163], [1.766, 0.767, 17.091], [10.112, 3.416, 13.545], [8.935, 7.352, 19.056], [3.88, 1.738, 17.725], [10.594, 1.675, 20.802], [8.464, 2.222, 19.663], [9.706, 2.609, 17.42], [5.906, 4.149, 15.609], [1.154, 2.088, 15.685], [1.515, 7.353, 19.074], [5.481, 10.045, 18.648], [6.999, 0.342, 15.79], [9.944, 5.691, 13.746], [5.256, 7.459, 19.142], [6.385, 2.533, 17.261], [9.123, 1.031, 14.526], [6.756, 1.284, 13.295], [8.727, 6.35, 17.028], [9.76, 2.762, 15.491], [5.326, 3.654, 13.188], [5.344, 0.784, 16.816], [1.74, 4.38, 19.127], [8.383, 5.857, 12.493], [4.218, 1.292, 12.56], [4.944, 5.711, 12.345], [7.307, 7.828, 17.21], [6.673, 7.779, 14.293], [10.726, 10.135, 17.125]]}, "run_times": ["melt and quench of 2 cells with the learned potential PET-MAD, 64 runs (172 atoms): 4,223 to 6,069 s each on 4 vCPUs (AMD EPYC).", "r²SCAN relaxation, 127 runs (172 atoms): 439 to 5,403 s each on 16 vCPUs (AMD EPYC, Intel Xeon).", "HSE06 single point, 4 runs (172 atoms): 706 to 1,193 s each on 16 vCPUs (AMD EPYC, Intel Xeon)."]}